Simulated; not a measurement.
{"formula": "Lu2NiTiO6", "space_group": "R-3", "property": "relaxed structure and formation energy", "method": {"name": "r²SCAN+U (U = 2.4 eV on Ni and 1.4 eV on Ti)", "program": "dft", "known_error": "On oxides and halides with a U in our tests, it missed measured formation enthalpies by 0.03 eV per atom and volumes by 1% on average. Its competing phases and elements may have used any of our builds. Put on one zero, their energies agreed within 0.13 meV per atom in nine of ten, but about one magnetic run in fifty ended in another state."}, "notes": ["A learned potential took the relaxation's first steps, and DFT finished it. No distortion of lower symmetry was looked for, except any that an order of spins or orbitals brings, so the crystal may be unstable against one.", "The hull is built from a list of measured and predicted phases of these elements, in the same method. Most of those were relaxed by a learned potential and then loosely by DFT, which in a few left the potential's cell as it was.", "The energies of the metals with a U, and of O₂, F₂ and Cl₂, each have a shift that is fitted to measured formation enthalpies.", "The formation energy is relative to hcp Lu (ferromagnetic in r²SCAN, unlike the real metal; the moments lower that metal by about 25 meV per Lu atom), Ni's fitted energy, Ti's fitted energy and O₂'s fitted energy.", "Our list of phases has no other structure of this formula, so none was compared.", "Its gap is called direct or indirect in the zone of the magnetic cell, which is twice as large as the crystal's primitive cell and folds its bands.", "In our tests on oxides of divalent Mn or Ni, the gap in r²SCAN with a U was mostly too narrow, by up to 1.8 eV.", "r²SCAN+U can choose the wrong magnetic order, or give one to a crystal that really has none."], "structure": {"cell": {"a": 5.434, "c": 13.355}, "sites": [["Lu", "6c", 0, 0, 0.2749], ["Ni", "3a", 0, 0, 0], ["Ti", "3b", 0, 0, 0.5], ["O", "18f", 0.0253, 0.4058, 0.2544]], "relaxed_in": "r²SCAN+U (U = 2.4 eV on Ni and 1.4 eV on Ti)", "before_relaxation": {"source": "a calculated one from the Alexandria database", "space_group": "R-3", "cell": {"a": 5.458, "c": 13.563}, "sites": [["Lu", "6c", 0, 0, 0.2796], ["Ni", "3a", 0, 0, 0], ["Ti", "3b", 0, 0, 0.5], ["O", "18f", 0.0279, 0.4036, 0.255]]}}, "values": {"formation_energy_eV_per_atom": -3.145, "energy_above_hull_meV_per_atom": 92, "band_gap_eV": 3.4, "gap_is_direct": false, "least_direct_gap_eV": 3.43, "density_g_per_cm3": 8.06, "volume_Å3_per_atom": 11.38, "magnetic_order": "antiferromagnetic", "kind_of_order_is_decided_in_this_method": true, "net_moment_μB_per_formula_unit": 0.0, "dimensions_of_bonding": 3, "is_polar": false, "nearest_neighbours_Å": {"Ti–O": 1.95, "Ni–O": 2.07, "Lu–O": 2.16}, "neighbours": {"Lu": "6 O (3 at 2.16 and 3 at 2.41 Å) [3 more O at 3.17 Å]", "Ni": "6 O at 2.07 Å [NiO₆ octahedron, angles 84 to 96°]", "Ti": "6 O at 1.95 Å [TiO₆ octahedron]", "O": "1 Ti at 1.95 Å, 1 Ni at 2.07 Å and 2 Lu at 2.16 and 2.41 Å"}, "shortest_distances_of_other_pairs_Å": {"Lu–Ti": 3.01, "Lu–Ni": 3.23, "Lu–Lu": 3.5, "Ni–Ti": 3.85}, "lowest_mixture_of_other_formulas": [{"formula": "Lu2TiO5", "space_group": "Pnma", "share_of_atoms": 0.8, "formation_energy_eV_per_atom": -3.738, "structure_is_from": "the Materials Project"}, {"formula": "NiO", "space_group": "Fm-3m", "share_of_atoms": 0.2, "formation_energy_eV_per_atom": -1.234, "structure_is_from": "the Materials Project"}], "energy_above_that_mixture_meV_per_atom": 92}, "notes_on_the_results": {"notes": ["Through its 6 O, Lu shares a face with 1 Ti, edges with 3 Lu and 3 Ni, and corners with 3 Ti. Through its 6 O, Ni shares edges with 6 Lu, and corners with 6 Ti. Through its 6 O, Ti shares faces with 2 Lu, and corners with 6 Lu and 6 Ni.", "Occupations of the d shells' natural orbitals, out of 1 for each spin, with U = 2.4 eV on Ni and 1.4 eV on Ti: Ni, majority 1.00 × 3, 0.99 × 2 and minority 0.99 × 3, 0.15 × 2; Ti, 0.30 × 2, 0.18, 0.16 × 2 in both spins."]}, "run_times": {"relaxation_and_ground_state": ["The learned potential PET-OMat, first guess at the structure, which DFT may not use (10 atoms): 7 s on 4 vCPUs (Intel Xeon).", "r²SCAN+U single point, 7 runs: from 8 s (10 atoms, 98 k-points, light settings) to 34 s (10 atoms, 7×7×7 k-mesh, spin-polarised) on 4 vCPUs (Intel Xeon), summing to 2.0 min.", "r²SCAN+U single point, 4 runs (spin-polarised): from 5 s (10 atoms, 400 k-points) to 65 s (20 atoms, 200 k-points) on 16 vCPUs, summing to 1.9 min.", "r²SCAN+U relaxation (10 atoms, 98 k-points, spin-polarised, 7 steps): 8 s on 16 vCPUs (AMD EPYC).", "r²SCAN+U single point with band energies, 2 runs (20 atoms, 200 k-points, spin-polarised): 33 s (bands at 133 k-points) and 63 s (bands at 14 k-points) on 16 vCPUs.", "Together these used 66 vCPU-minutes."]}}